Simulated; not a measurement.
{"formula": "C2H5Cd2N5O8S2", "space_group": "P-1", "property": "Bader charges", "method": {"name": "r²SCAN+rVV10, with Bader's analysis of the density", "program": "our DFT code", "known_error": "In our tests on over 100 crystals, our DFT code's and VASP's mean charges of an element differed by 0.01 e in the median, and by about 0.3 e at most, in perchlorates, where our DFT code's match a calculation with all the electrons."}, "notes": ["Sites are numbered by element in the order of the structure's list, and are given only where an element's atoms differ by 0.05 e or more.", "A Bader charge is not an oxidation state: in a salt it's usually smaller, and in an alloy it also counts how the atoms share the space.", "Our own script averages the atoms' charges, and gives any maximum of the density on a bond between two like atoms of a non-metal or metalloid to those atoms.", "The remaining notes are on the crystal's structure and ground state.", "The gap in r²SCAN+rVV10 is typically 20 to 30% too narrow, by our tests."], "values": {"mean_charges_e": {"Cd": 1.43, "C": 1.7, "O": -1.41, "N": -1.12, "H": 0.49, "S": 4.07}, "charges_of_unlike_sites_e": {"N1": -0.9, "N2": -0.84, "N3": -1.3, "N4": -1.28, "N5": -1.3, "H1": 0.53, "H2": 0.51, "H3": 0.48, "H4": 0.49, "H5": 0.46}, "mean_basin_volumes_Å3": {"Cd": 14.5, "C": 4.8, "O": 14.6, "N": 14.2, "H": 2.8, "S": 3.5}}, "structure": {"cell": {"a": 6.623, "b": 9.181, "c": 9.653, "alpha": 65.75, "beta": 72.8, "gamma": 70.84}, "sites": [["Cd", "2i", 0.1301, 0.2143, 0.3972], ["Cd", "2i", 0.3258, 0.3976, 0.6612], ["C", "2i", 0.2448, 0.0946, 0.9769], ["C", "2i", 0.2434, 0.3044, 0.0245], ["O", "2i", 0.0153, 0.7595, 0.3551], ["O", "2i", 0.046, 0.5006, 0.3319], ["O", "2i", 0.1957, 0.963, 0.5727], ["O", "2i", 0.2386, 0.6772, 0.6358], ["O", "2i", 0.2694, 0.6828, 0.1431], ["O", "2i", 0.3426, 0.5372, 0.4009], ["O", "2i", 0.4863, 0.8226, 0.4169], ["O", "2i", 0.4909, 0.2312, 0.3188], ["N", "2i", 0.1864, 0.0629, 0.1297], ["N", "2i", 0.1834, 0.1978, 0.1618], ["N", "2i", 0.26, 0.9936, 0.9049], ["N", "2i", 0.258, 0.4568, 0.9972], ["N", "2i", 0.2825, 0.2462, 0.9075], ["H", "2i", 0.1155, 0.9719, 0.2114], ["H", "2i", 0.263, 0.8741, 0.9707], ["H", "2i", 0.2389, 0.4933, 0.0866], ["H", "2i", 0.3338, 0.0206, 0.7924], ["H", "2i", 0.3594, 0.5086, 0.9011], ["S", "2i", 0.1687, 0.6239, 0.3055], ["S", "2i", 0.3619, 0.8079, 0.5757]], "relaxed_in": "r²SCAN+rVV10", "starting_structure": "a measured one from the Crystallography Open Database"}, "ground_state": {"method": "r²SCAN+rVV10", "program": "our DFT code", "energy_above_hull_meV_per_atom": 81, "magnetic_order": "none"}, "run_times": {"this_property": ["Our DFT code, r²SCAN+rVV10 single point with Bader charges (48 atoms, 80 k-points): 49 s on 16 vCPUs (AMD EPYC)."]}}